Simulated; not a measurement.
{"formula": "RaMn(PO4)2", "space_group": "C2/m", "property": "altermagnetism and spin splitting", "method": {"name": "r²SCAN+U (U = 1.7 eV on Mn)", "program": "dft", "known_error": "Its classing of a given order agreed with a second analysis for all 137 antiferromagnets in our tests, so it is as sure as the calculated order and structure."}, "notes": ["These values belong to the calculated collinear order, which may well not be the real one, and another order would have others.", "In the calculated order, spins are opposed in half of the Mn–Mn pairs at 4.77 Å and in all at 5.14 Å. The real crystal's pattern can be another.", "The values leave out spin–orbit coupling.", "The remaining notes are on the crystal's structure and ground state.", "Nearly all the compounds of Ra from which the hull is built are copies of like elements' compounds, so a missing competing phase is likelier than usual.", "In our tests on oxides, the gap in r²SCAN with a U missed measured ones by 0.5 eV on average, and was about as often too wide as too narrow.", "r²SCAN+U can choose the wrong magnetic order, or give one to a crystal that really has none."], "structure": {"cell": {"a": 8.04, "b": 5.138, "c": 7.878, "beta": 95.29}, "sites": [["Ra", "2a", 0, 0, 0], ["Mn", "2c", 0, 0, 0.5], ["P", "4i", 0.3705, 0, 0.6902], ["O", "4i", 0.2301, 0, 0.5466], ["O", "4i", 0.3201, 0, 0.8711], ["O", "8j", 0.0178, 0.2553, 0.3278]], "relaxed_in": "r²SCAN+U (U = 1.7 eV on Mn)", "starting_structure": "a guess, made by putting other elements into another crystal's structure, with its cell estimated from like compounds, by learned potentials and a fit to DFT's volumes"}, "values": {"is_altermagnet": false, "largest_spin_moment_within_a_sphere_μB": 2.55}, "ground_state": {"method": "r²SCAN+U", "program": "dft", "energy_above_hull_meV_per_atom": 0, "magnetic_order": "antiferromagnetic"}, "notes_on_the_results": {"notes": ["It isn't an altermagnet, since a translation takes one spin's atoms to the other's, which makes the two spins' bands the same at every k-point. None of the orders that were searched is one."]}}